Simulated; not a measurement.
{"formula": "TiFe2Pt3", "space_group": "Pmmm", "property": "magnetic ground state among collinear orders", "method": {"name": "r²SCAN", "program": "dft", "known_error": "On metals of V to Ni other than oxides and halides in our tests, it told rightly whether a magnet has a net moment or is an antiferromagnet in 82 of 96, made strong magnets' net moments 14% too large on average, and gave moments to 13 of 22 that have no magnetic order. Its competing phases and elements may have used any of our builds. Put on one zero, their energies agreed within 0.13 meV per atom in nine of ten, but about one magnetic run in fifty ended in another state."}, "notes": ["The moments are spins alone, and a site's is that within a sphere whose radius is about 0.4 of its atom's shortest bond.", "A label such as Pt1 counts that element's sites, in the structure's order.", "The values with spin–orbit coupling rest on a further run, with no atom moved and the spins started along c. All the others leave it out.", "Moments that are too large can reverse the polarisation's sign, as they do in iron.", "r²SCAN puts the magnetic metals Cr, Fe and Co too low in energy beside many of their compounds, so one that has been made can seem unstable, most of all where that element is among its competing phases.", "In our tests r²SCAN made most magnetic metals' net moments too large, a few by over half. A weak moment can be several times too large, and even a large one may not be real."], "caution": "Some of these results are doubtful; see the notes after them.", "structure": {"cell": {"a": 2.772, "b": 3.773, "c": 8.224}, "sites": [["Ti", "1a", 0, 0, 0], ["Fe", "2q", 0, 0, 0.3442], ["Pt", "1h", 0.5, 0.5, 0.5], ["Pt", "2t", 0.5, 0.5, 0.1704]], "relaxed_in": "r²SCAN", "starting_structure": "a calculated one from the Alexandria database"}, "values": {"magnetic_order": "ferrimagnetic", "kind_of_order_is_decided_in_this_method": true, "net_moment_μB_per_formula_unit": 6.13, "magnetisation_T": 0.83, "site_moments_μB": {"Ti": -0.59, "Fe": 3.2, "Pt1": 0.38, "Pt2": 0.16}, "spin_polarisation_at_fermi_level_percent": -29, "with_spin_orbit": {"sizes_of_spin_moments_μB": {"Ti": 0.53, "Fe": 3.2, "Pt": {"from": 0.17, "to": 0.38}}, "net_spin_moment_μB_per_formula_unit": 6.23}, "without_it_on_the_same_k_points": {"sizes_of_spin_moments_μB": {"Ti": 0.54, "Fe": 3.21, "Pt": {"from": 0.18, "to": 0.39}}, "net_spin_moment_μB_per_formula_unit": 6.25}, "list_of_orders": [{"order": "parallel spins on Fe with Ti opposed", "energy_meV_per_magnetic_atom": 0}, {"order": "spins opposed in none of the Fe–Fe pairs at 2.56 Å, none at 2.77 Å, none at 3.77 Å and all at 5.67 Å", "energy_meV_per_magnetic_atom": 50}, {"order": "spins opposed in none of the Fe–Fe pairs at 2.56 Å, none at 2.77 Å, half at 3.77 Å and none at 5.67 Å", "energy_meV_per_magnetic_atom": 103}, {"order": "spins opposed in none of the Fe–Fe pairs at 2.56 Å, half at 2.77 Å, 1/4 at 3.77 Å and none at 5.67 Å", "energy_meV_per_magnetic_atom": 118}, {"order": "spins opposed in all of the Fe–Fe pairs at 2.56 Å, none at 2.77 Å, half at 3.77 Å and none at 5.67 Å", "energy_meV_per_magnetic_atom": 124}]}, "ground_state": {"method": "r²SCAN", "program": "dft", "energy_above_hull_meV_per_atom": 30}, "notes_on_the_results": {"notes": ["By their coarse meshes of k-points, the list's energies can be several meV off.", "The polarisation is averaged over about 0.1 eV, and is negative since it favours the minority spin.", "This is the lowest state found from 19 collinear starts. The list's distances and energies, per Fe, are from rougher runs with fewer k-points, on the structure relaxed from parallel spins. With the two compared states relaxed and with the full k-points, the best other state whose large spins aren't parallel lies 47 meV per Fe higher. The list leaves out further states, from +128 up."]}}